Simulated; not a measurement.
{"step": "Ni(cyclo[C(CHCH3)CHCHCHCH])(EtCp)* → Ni(EtCp)* + cyclo[C(CHCH3)CHCHCHCH]*", "abbreviations": {"EtCp": "ethylcyclopentadienyl, C7H9"}, "face": "Ni(111)", "about": "Part of a network of reactions for the thermal atomic layer deposition of Ni on itself. The slab was cut from the crystal at rev-vdW-DF2's lattice (a = 3.497 Å), and is 6.1 Å thick, with its lowest 50% of atoms held. It's a magnet in rev-vdW-DF2, with up to 0.7 μB on an atom, and the learned potentials that proposed its structures take no spin. In rev-vdW-DF2's tests of this slab with Cl, CO and an adatom, a finer k-mesh than the energies' moved an energy of adsorption by up to 0.01 eV (0.8%), a wider cell (where the site was the same) by 0.007 eV (0.4%), and more held layers by 0.01 eV (0.6%), where the percentages are of those energies' mean size. r²SCAN+rVV10 makes the clean slab a stronger magnet than rev-vdW-DF2 does (0.81 μB an atom against 0.65), and can stand apart on it: counted from CH₄ and H₂, it puts a C atom 0.48 eV higher, against at most 0.13 on the pure metals without spin.", "method": "Plane-wave PAW DFT in our DFT code. rev-vdW-DF2 made the structures and vibrations, from starts that learned potentials proposed, and r²SCAN+rVV10, optB88-vdW and RPBE are single points on those structures. optB88-vdW is close kin to rev-vdW-DF2, so their agreement shows little, and RPBE has no dispersion, so it binds large fragments too weakly. A star marks what is adsorbed. Each fragment is alone in its cell on a clean face, where a film that grows is crowded and rough. Energies are electronic, with no zero-point energy unless they say so. The slab is Ni100, with its lowest 50 atoms held, in a cell of 1.32 nm² by 25 Å, with a dipole correction. Its k-mesh is 2×2 shifted for structures and 2×2 shifted for energies, which are extrapolated from a Gaussian smearing of 0.2 eV. Each energy had a search for lower electronic states. rev-vdW-DF2's also tested for a magnet, and the other methods have spin only where it found one. Wavenumbers are with the slab held still, so by the reduced mass the stretch of a bond to one of its atoms is too low, by up to about half where that atom is much the lighter. Reactants and products are each at their lowest found, and apart, from runs that aren't among those timed here. Atoms count as bonded within 1.22 times the sum of their covalent radii plus 0.1 Å, and hollows of different stacking aren't told apart.", "search": "The learned potential PET-MAD began 32 scans, and refined the lowest, which it also tried at 24 other places. Another learned potential climbed from 32 copies of the lowest tops. DFT tried 2 of the lowest paths, and a lower one may exist. Moves between sites and conformers are taken to be faster than the step. One calculator jumped between all these structures, which is the likely cause of any warning on its trajectory's energy.", "known_errors": ["Against 15 barriers of small molecules on Ru, Rh, Ir and NiAl, derived from measurements (three are those of functionals that match molecular beams, one of them RPBE), the mean absolute error was 0.41 eV (46% of the mean size) in rev-vdW-DF2, 0.50 (55%) in r²SCAN+rVV10, 0.35 (39%) in optB88-vdW and 0.16 (18%) in RPBE. On average rev-vdW-DF2 put the 7 from the gas 0.56 eV (77%) too low, the 5 splittings on the surface 0.29 eV (31%) too low and the 3 recombinations 0.28 eV (22%) too high. In rev-vdW-DF2, 29 differences between them of over 0.2 eV (0.87 on average) were 58% off, and 86% had the right sign. So rev-vdW-DF2 missed our pass mark (0.2 eV and 25%, with differences under 50% off and 85% right in sign). RPBE met it. Trends between faces are barely tested. No measured case had a halogen, a precursor or a large ligand, or was on Mo or a silicide.", "In all 26 whole reactions that were checked against tabulated enthalpies (of metal halides, carbonyls and RuO₄), all four methods put the way from the gaseous precursor to the film too far uphill, by a mean 1.6 to 1.9 eV a molecule (47% to 57% of the mean size). Their spread doesn't show this error, and how it's shared among the steps is unknown.", "A random 162 steps were searched again on PET-MAD alone, about three times as hard and from another seed. In rev-vdW-DF2 its top was over 0.1 eV lower (about 14% of a typical barrier) in 24, and that much higher in 11. Only 10 of the lower ones were converged saddles that lead to the products, and those were at most 0.5 eV lower.", "As a test of the program alone, VASP made r²SCAN+rVV10 single points on the same structures for 1099 steps of smaller fragments without spin. Its barriers differed from our DFT code's by a mean 0.004 eV (0.6% of their mean size), and by at most 0.03."], "outcome": "The top is a saddle that was converged on DFT's forces, with a negative curvature along its mode. DFT relaxations from its two sides gave the structures before and after it. Those could stop at 0.05 eV/Å, so either may be a shelf and no true minimum.", "top_above_the_reactants_eV": {"rev-vdW-DF2": 0.38, "r²SCAN+rVV10": 0.47, "optB88-vdW": 0.21, "RPBE": 0.09, "range": "0.38 eV, 132% of their mean size (0.26 eV without RPBE)"}, "reaction_energy_eV": {"rev-vdW-DF2": -0.31, "r²SCAN+rVV10": -0.16, "optB88-vdW": -0.51, "RPBE": -1.31, "range": "1.15 eV, 201% of their mean size (0.35 eV without RPBE)", "signs": "agree"}, "rates": {"about": "By transition-state theory, at kT/h over the highest in free energy of the top and the two sides, with no tunnelling, diffusion or count of equivalent paths. Where two fragments meet, a constant is per site, and is to be multiplied by both coverages. The adsorbate's atoms vibrate harmonically on a rigid slab, with imaginary modes and those under 50 cm⁻¹ raised to that, which understates the entropy of what is loosely bound.", "°C": [200, 300, 400], "forward": {"rev-vdW-DF2_zero_point_change_to_the_top_eV": 0.02, "rev-vdW-DF2_prefactor_over_the_top_at_300_°C_per_s": "1.3e+13", "log10_rate_constant_per_s": {"rev-vdW-DF2": [8.8, 9.6, 10.2], "r²SCAN+rVV10": [7.8, 8.8, 9.5], "optB88-vdW": [10.7, 11.1, 11.5], "RPBE": [11.9, 12.1, 12.3], "range": [4.1, 3.3, 2.8], "range_without_RPBE": [2.9, 2.3, 2.0]}}, "backward": {"rev-vdW-DF2_zero_point_change_to_the_top_eV": -0.12, "rev-vdW-DF2_prefactor_over_the_top_at_300_°C_per_s": "1.3e+12", "log10_rate_constant_per_s": {"rev-vdW-DF2": [6.0, 7.1, 7.9], "r²SCAN+rVV10": [6.6, 7.6, 8.3], "optB88-vdW": [5.7, 6.9, 7.7], "RPBE": [-1.6, 0.8, 2.6], "range": [8.2, 6.8, 5.7], "range_without_RPBE": [0.9, 0.7, 0.6]}}}, "in_rev-vdW-DF2": {"apart": {"Ni(cyclo[C(CHCH3)CHCHCHCH])(EtCp)*": "Ni to 4 Ni; C to 1 Ni (×10)", "Ni(EtCp)*": "Ni to 3 Ni", "cyclo[C(CHCH3)CHCHCHCH]*": "C to 1 Ni (×5)"}, "along_the_path": {"before": {"eV_against_the_top_on_the_structures_mesh": -0.18, "parting_Ni1–C22_Å": 2.07, "bonded": "Ni to 3 Ni; C to 1 Ni (×8); C to 2 Ni"}, "top": {"eV_against_the_top_on_the_structures_mesh": 0.0, "parting_Ni1–C22_Å": 2.59, "bonded": "Ni to 3 Ni; C to 1 Ni (×8)"}, "after": {"eV_against_the_top_on_the_structures_mesh": -0.15, "parting_Ni1–C22_Å": 3.35, "bonded": "Ni to 3 Ni; C to 1 Ni (×7)"}}, "at_the_top": {"bonds_to_the_slab_Å": {"Ni1–Ni(s)": [2.27, 2.36, 2.43], "C10–Ni(s)": [2.16], "C12–Ni(s)": [2.03], "C22–Ni(s)": [2.06], "C24–Ni(s)": [2.19], "C25–Ni(s)": [1.98], "C27–Ni(s)": [2.23], "C29–Ni(s)": [2.01], "C31–Ni(s)": [1.99]}, "own_bonds_Å": {"C2–C6": 1.53, "C6–C9": 1.5, "C9–C10": 1.43, "C10–C12": 1.47, "Ni1–C14": 2.1, "C12–C14": 1.46, "Ni1–C16": 2.01, "C9–C16": 1.43, "C14–C16": 1.44, "C18–C22": 1.51, "C22–C24": 1.44, "C24–C25": 1.47, "C25–C27": 1.45, "C27–C29": 1.46, "C24–C31": 1.47, "C29–C31": 1.47}, "bader_charge_e": -0.5, "bader_charges_e": {"Ni1": 0.26, "C2": 0.02, "C6": 0.05, "C9": -0.03, "C10": -0.16, "C12": -0.12, "C14": -0.11, "C16": -0.14, "C18": 0.02, "C22": -0.12, "C24": -0.08, "C25": -0.12, "C27": -0.14, "C29": -0.11, "C31": -0.12}, "work_function_eV": {"clean": 5.34, "with_it": 3.93}, "d_band_centre_of_the_bonded_atoms_when_clean_eV": -1.46, "moment_of_the_cell_μB": {"clean": 64.57, "with_it": 62.12}, "largest_move_of_a_slab_atom_Å": 0.38, "wavenumbers_cm-1": "29i 51 66 81 84 88 93 104 113 149 183 188 191 202 242 249 260 274 298 302 350 373 403 420 436 551 567 567 588 601 607 628 687 712 725 743 753 755 765 778 817 825 851 860 882 936 937 947 962 969 975 1007 1015 1020 1038 1044 1045 1134 1152 1188 1190 1233 1251 1262 1267 1268 1297 1312 1322 1341 1354 1359 1391 1392 1413 1417 1424 1441 1452 2822 2885 2890 2895 2903 2917 2944 2968 2986 2994 3002 3040 3049 3056 3059 3062 3093", "structure_Å": "Ni1 0.00 0.00 1.78; C2 -1.08 3.36 3.67; H3 -0.63 2.85 4.53; H4 -0.35 3.36 2.85; H5 -1.25 4.41 3.97; C6 -2.39 2.71 3.23; H7 -3.14 2.79 4.05; H8 -2.83 3.27 2.38; C9 -2.28 1.26 2.86; C10 -3.26 0.50 2.16; H11 -4.32 0.81 2.14; C12 -2.84 -0.91 2.14; H13 -3.57 -1.71 2.33; C14 -1.55 -0.95 2.83; H15 -1.13 -1.89 3.22; C16 -1.25 0.37 3.31; H17 -0.53 0.62 4.10; C18 2.73 0.46 3.03; H19 1.89 1.17 3.04; H20 3.06 0.30 4.07; H21 3.55 0.96 2.48; C22 2.36 -0.87 2.40; H23 1.48 -1.36 2.86; C24 3.40 -1.80 2.08; C25 3.23 -3.26 2.01; H26 2.34 -3.76 2.39; C27 4.54 -3.87 1.94; H28 4.74 -4.90 2.25; C29 5.55 -2.82 2.00; H30 6.51 -2.96 2.51; C31 4.85 -1.53 2.03; H32 5.28 -0.66 2.54; Ni(s) -1.36 0.98 0.03; Ni(s) -0.19 -1.27 -0.09; Ni(s) 1.09 1.01 -0.04; Ni(s) -3.83 0.96 0.13; Ni(s) -2.63 -1.21 0.15; Ni(s) 2.25 -1.10 0.36; Ni(s) 3.47 -3.38 0.05; Ni(s) 6.01 -3.30 0.10; Ni(s) 4.80 -1.13 0.08"}}, "notes": ["Whatever has over nine atoms other than H is in a wider cell than the rest. Each energy is taken against its own cell's clean slab."], "doubts": ["Some of these results are doubtful; see the notes after them."], "notes_on_the_results": {"doubts": ["Ni(cyclo[C(CHCH3)CHCHCHCH])(EtCp)* changes the cell's moment by -3.1 μB in rev-vdW-DF2, but by -0.6 in r²SCAN+rVV10, so their magnetic states may differ.", "Ni(cyclo[C(CHCH3)CHCHCHCH])(EtCp)* has a ring that lies on the slab, and holds its Ni by only one carbon, so it's well on the way to splitting.", "The top changes the cell's moment by -2.4 μB in rev-vdW-DF2, but by -0.2 in r²SCAN+rVV10, so their magnetic states may differ."]}, "run_times": ["a search for a fragment's poses with the learned potential PET-MAD (132 atoms): 1,919 s on 16 vCPUs (AMD EPYC).", "a search for a step's saddles with the learned potential PET-MAD (132 atoms): 2,093 s on 16 vCPUs (Intel Xeon).", "rev-vdW-DF2 search for a saddle and its ends in our DFT code, with the learned potential PET-MAD choosing the steps (132 atoms): 3,188 s on 16 vCPUs (Intel Xeon).", "rev-vdW-DF2 relaxation of a slab in our DFT code (100 atoms): 535 s on 16 vCPUs (Intel Xeon).", "rev-vdW-DF2 single point on a slab in our DFT code, with a search for lower electronic states, 3 runs (100 to 132 atoms): 332 to 577 s each on 16 vCPUs (AMD EPYC, Intel Xeon).", "r²SCAN+rVV10 single point on a slab in our DFT code, with a search for lower electronic states, 2 runs (100 to 132 atoms): 732 to 2,566 s each on 16 vCPUs (Intel Xeon).", "optB88-vdW single point on a slab in our DFT code, with a search for lower electronic states, 2 runs (100 to 132 atoms): 330 to 526 s each on 16 vCPUs (Intel Xeon).", "RPBE single point on a slab in our DFT code, with a search for lower electronic states, 2 runs (100 to 132 atoms): 257 to 389 s each on 16 vCPUs (Intel Xeon).", "searches for saddles and their ends with a learned potential, and not DFT (132 atoms): 35 s on one shared H100.", "rev-vdW-DF2 force constants of an adsorbate by finite differences in our DFT code, 6 runs (132 atoms): 1,604 to 3,465 s each on 16 vCPUs (AMD EPYC, Intel Xeon)."]}